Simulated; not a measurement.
{"formula": "CoGeOSe", "space_group": "Pca2_1", "property": "effective masses", "method": {"name": "r²SCAN without spin–orbit coupling or phonons, as the bare bands' conductivity masses, averaged over each edge's carriers at 300 K", "program": "The DFT code and BoltzTraP2 26.3.1", "known_error": "We have no test on magnets, whose masses depend strongly on the functional."}, "notes": ["A carrier's mass is the harmonic mean over directions.", "The distance to the next band is the least at one k-point, among the states within 0.1 eV of the edge.", "The masses are averaged over magnetic domains.", "The moments are held in their order, which a real crystal may have lost at 300 K. Another order, even of nearly the same energy, can halve or double a heavy mass.", "The remaining notes are on the crystal's structure and ground state.", "r²SCAN can choose the wrong magnetic order, or give one to a crystal that really has none.", "r²SCAN puts the magnetic metals Cr, Fe and Co too low in energy beside many of their compounds, so this crystal's energy above the hull may be too high."], "caution": "Some of these results are doubtful; see the notes after them.", "values": {"electron_mass_mₑ": 3.0, "electron_masses_by_direction_mₑ": {"along b": 1.8, "along a": 2.7, "along c": 10}, "electron_density_of_states_mass_mₑ": 4.2, "effective_density_of_conduction_states_at_300_K_per_cm3": 2.2e+20, "distance_to_the_next_conduction_band_of_its_spin_eV": 0.09, "hole_mass_mₑ": 2.2, "hole_masses_by_direction_mₑ": {"along c": 1.4, "along a": 1.9, "along b": 9.7}, "hole_density_of_states_mass_mₑ": 3.3, "effective_density_of_valence_states_at_300_K_per_cm3": 1.5e+20, "distance_to_the_next_valence_band_of_its_spin_eV": 0.0}, "structure": {"cell": {"a": 7.875, "b": 6.827, "c": 5.565}, "sites": [["Co", "4a", 0.0957, 0.1546, 0], ["Ge", "4a", 0.106, 0.613, 0.1048], ["O", "4a", 0.0251, 0.413, 0.8973], ["Se", "4a", 0.0998, 0.1186, 0.4282]], "relaxed_in": "r²SCAN", "starting_structure": "a calculated one from the Open Quantum Materials Database"}, "ground_state": {"method": "r²SCAN", "program": "dft", "energy_above_hull_meV_per_atom": 234, "magnetic_order": "antiferromagnetic"}, "notes_on_the_results": {"notes": ["The gap of these bands, 0.89 eV, is well under HSE06's, 1.96, but HSE06 can overstate the gaps of such compounds, so either may be the nearer.", "The magnetic cell is twice as large as the crystal's primitive cell. That folds the bands, so the next band can be the same one, brought from another wavevector.", "The remaining notes are on the crystal's structure and ground state.", "In its magnetic order, a distortion shifts atoms by up to 0.01 Å, which is averaged out in the structure that is given.", "Without a U, the gap in r²SCAN of a compound with moments on an open d shell can be several times too narrow."]}, "run_times": {"this_property": ["r²SCAN single point with band energies, 6 runs (32 atoms, 75 k-points, spin-polarised): from 44 s (bands at 1 k-point) to 8.3 min (bands at 320 k-points) on 16 vCPUs (AMD EPYC), summing to 29 min.", "BoltzTraP2, band interpolation and Boltzmann transport (32 atoms, 22 bands, 475 irreducible k-points): 8 s on 4 vCPUs (AMD EPYC).", "Together these used 7.8 vCPU-hours."]}}